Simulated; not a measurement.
{"material": "LaPt₂ on GaAs(110)", "family": "metallic compounds on III–V and II–VI semiconductors", "design": {"semiconductor": "GaAs", "face": "(110)", "contact": "LaPt2"}, "name": "LaPt₂ on GaAs(110)", "semiconductor": "GaAs", "semiconductor_face": "(110)", "contact": "LaPt2", "contact_structure": "relaxed from COD 1523578", "contact_space_group": "Fd-3m", "spin": "none, so any magnetic order is left out", "terminating_element": null, "segregated_element": null, "method": "Periodic cells of alternating semiconductor and contact, each with two interfaces and its own orientation of the contact, which takes the strain. The learned potential PET-MAD chose each cell's endings and arrangement. Our DFT code then relaxed all but the semiconductor's middle in r²SCAN (PAW, 480 eV). A barrier joins r²SCAN's Fermi level to the bulk's HSE06 band edges through the electrostatic potential in that middle, with spin–orbit coupling in the valence edge. It and the interface energy are means of the cell's two interfaces. The interface energy is against the bulk semiconductor and the strained contact, whose strain energy is the learned potential's, at the chemical potentials given, which are in the middle of any range that is left free, and against the pure element for any added atoms. That with no reservoir has each cell at the potentials that favour it least, of those that the two crystals allow. A relaxation has settled once its forces are under 0.12 eV/Å and the next step promises under 0.03 eV, or once they are under 0.35 eV/Å and two steps have gained under 0.03 eV.", "check_against_measurements": {"summary": "This method failed its comparison with measurements on such contacts. Against 47 published barriers of cleanly laid contacts on III–V crystals, nearly all pure metals and two on an antimony-covered face, it was 0.30 eV off (root mean square), and 0.19 eV too low on average. The difference between two contacts on one crystal was 0.22 eV off, which is worse than the 0.17 eV of predicting none, though the difference between two semiconductors under one metal did beat that. These compounds, the ordered alloys and interface energies are unchecked. So these values are this method's, and aren't known to be a real contact's.", "properties": {}}, "notes": ["arsenic's chemical potential is against its layers as r²SCAN relaxed them, which lie much further apart than in grey arsenic", "every interface is clean and at 0 K; the search lets the outer 3 to 4 Å of each crystal mix, which for a reactive metal can take up most or all of the contact, as that may be only 11 Å thick", "the search is short and can miss the lowest arrangement, and the barriers have no image lowering or band bending", "the k-mesh is shifted to leave out the zone's centre, so states at a band's very edge aren't sampled; a negative barrier means that the Fermi level lies in the band, and its size is rough", "VASP supplied the band edges' small steps from the k-mesh to the true extrema, and the spin–orbit shift"], "caution": "Some of these results are doubtful; see the notes after them.", "electron_barrier_eV": 0.49, "hole_barrier_eV": 0.74, "hse06_band_gap_eV": 1.23, "interface_energy_J_per_m2": 0.3, "interface_energy_with_no_reservoir_J_per_m2": 0.89, "values_are": "means over the cells", "cells_without_a_result": 0, "barrier_standard_error_eV": 0.09, "barrier_standard_error_is": "from these cells' scatter", "chemical_potentials_against_the_elements_eV": {"Ga": -0.45, "As": -0.45, "La": -1.74, "Pt": -0.87}, "cells": [{"contact_face": "(110)", "contact_strains_percent": [2.5, 2.5], "area_angstrom2": 45.5, "formula": "As28Ga27La12Pt21", "electron_barrier_eV": 0.31, "hole_barrier_eV": 0.92, "interface_energy_J_per_m2": 0.23, "rough_electron_barriers_at_the_semiconductors_upper_and_lower_faces_from_the_field_in_its_middle_eV": [0.13, 0.49], "k_mesh": [6, 4, 1], "largest_force_eV_per_angstrom": 0.071, "relaxation_settled": true, "thickest_mixed_layer_angstrom": 2.4, "contact_atoms": 33, "contact_atoms_over_3.6_angstrom_from_the_semiconductors": 19, "structure_from_the_learned_potential": {"lattice_angstrom": [[0.0, 5.671, 0.0], [-8.019, 0.0, 0.0], [0.491, -2.652, 43.375]], "species": ["Pt", "Pt", "La", "Pt", "Pt", "La", "Pt", "Pt", "La", "As", "As", "Ga", "La", "As", "Ga", "Ga", "As", "As", "As", "Ga", "Ga", "Ga", "Ga", "As", "As", "Ga", "As", "Ga", "As", "Ga", "As", "Ga", "As", "Ga", "As", "Ga", "As", "Ga", "As", "Ga", "As", "Ga", "As", "Ga", "As", "Ga", "As", "Ga", "As", "Ga", "As", "Ga", "As", "As", "As", "Ga", "Ga", "Ga", "Ga", "As", "As", "La", "Ga", "As", "Ga", "As", "La", "Pt", "La", "Pt", "Pt", "La", "Pt", "Pt", "Pt", "Pt", "Pt", "La", "Pt", "La", "Pt", "Pt", "Pt", "La", "Pt", "La", "Pt", "Pt"], "cartesian_positions_angstrom": [[-1.152, 0.354, -18.806], [-1.143, 3.287, -18.785], [-6.048, 4.637, -18.679], [-3.139, 4.692, -17.482], [-7.383, 1.77, -17.327], [-3.063, 1.855, -16.957], [-5.643, 3.243, -15.902], [-5.604, 0.388, -15.805], [-0.474, 4.766, -15.58], [-3.73, 4.568, -15.111], [-1.364, 1.959, -14.344], [-6.92, 1.852, -14.296], [-4.06, 1.202, -13.133], [-7.993, 4.607, -12.194], [-1.776, 3.029, -12.04], [-6.288, 2.928, -12.029], [-4.048, 4.155, -11.98], [-2.002, 1.418, -10.105], [-6.008, 1.418, -10.055], [-8.013, 5.687, -10.026], [-4.01, 5.581, -9.972], [-2.0, 2.81, -8.047], [-6.012, 2.83, -8.025], [-0.002, 4.246, -8.042], [-4.001, 4.231, -7.972], [-4.01, 0.0, -6.015], [-6.015, 1.418, -6.015], [0.0, 0.0, -6.015], [-2.005, 1.418, -6.015], [-2.005, 2.835, -4.01], [-4.01, 4.253, -4.01], [-6.015, 2.835, -4.01], [0.0, 4.253, -4.01], [0.0, 0.0, -2.005], [-2.005, 1.418, -2.005], [-4.01, 0.0, -2.005], [-6.015, 1.418, -2.005], [-6.015, 2.835, 0.0], [0.0, 4.253, 0.0], [-2.005, 2.835, 0.0], [-4.01, 4.253, 0.0], [-4.01, 0.0, 2.005], [-6.015, 1.418, 2.005], [0.0, 0.0, 2.005], [-2.005, 1.418, 2.005], [-2.005, 2.835, 4.01], [-4.01, 4.253, 4.01], [-6.015, 2.835, 4.01], [0.0, 4.253, 4.01], [0.0, 0.0, 6.015], [-2.005, 1.418, 6.015], [-4.01, 0.0, 6.015], [-6.015, 1.418, 6.015], [0.001, 4.251, 8.011], [-4.013, 4.283, 8.092], [-6.0, 2.856, 7.992], [-2.021, 2.789, 8.014], [-7.644, 5.722, 9.967], [-4.232, 5.832, 10.052], [-1.952, 1.291, 10.108], [-6.007, 1.776, 10.15], [-1.826, 4.095, 11.132], [-6.954, 4.331, 12.011], [-4.517, 4.8, 12.362], [-2.264, 1.509, 12.864], [-0.166, 6.016, 13.518], [-5.495, 1.917, 13.479], [-0.415, 3.043, 13.619], [-2.726, 4.817, 15.047], [-3.018, 2.019, 15.184], [-7.099, 4.791, 15.336], [-0.133, 1.931, 16.52], [-5.036, 0.598, 16.532], [-5.09, 3.377, 16.536], [-2.906, 2.016, 17.845], [-6.894, 4.841, 17.993], [-0.859, 0.585, 19.312], [-3.58, 4.845, 18.938], [-0.853, 3.418, 19.298], [-5.824, 2.013, 19.22], [-6.927, 4.835, 20.654], [-2.899, 2.006, 20.537], [-4.897, 3.414, 21.861], [-7.916, 2.0, 21.945], [-4.892, 0.591, 21.859], [-2.186, 4.837, 22.284], [-2.804, 2.0, 23.23], [-6.764, 4.837, 23.318]]}, "structure_relaxed_in_r2scan": {"lattice_angstrom": [[0.0, 5.671, 0.0], [-8.019, 0.0, 0.0], [0.489, -2.683, 43.304]], "species": ["Pt", "Pt", "La", "Pt", "Pt", "La", "Pt", "Pt", "La", "As", "As", "Ga", "La", "As", "Ga", "Ga", "As", "As", "As", "Ga", "Ga", "Ga", "Ga", "As", "As", "Ga", "As", "Ga", "As", "Ga", "As", "Ga", "As", "Ga", "As", "Ga", "As", "Ga", "As", "Ga", "As", "Ga", "As", "Ga", "As", "Ga", "As", "Ga", "As", "Ga", "As", "Ga", "As", "As", "As", "Ga", "Ga", "Ga", "Ga", "As", "As", "La", "Ga", "As", "Ga", "As", "La", "Pt", "La", "Pt", "Pt", "La", "Pt", "Pt", "Pt", "Pt", "Pt", "La", "Pt", "La", "Pt", "Pt", "Pt", "La", "Pt", "La", "Pt", "Pt"], "cartesian_positions_angstrom": [[-1.148, 0.378, -18.834], [-1.135, 3.299, -18.809], [-6.075, 4.66, -18.707], [-3.106, 4.71, -17.488], [-7.374, 1.775, -17.369], [-3.088, 1.873, -17.055], [-5.639, 3.259, -15.928], [-5.586, 0.387, -15.835], [-0.423, 4.76, -15.62], [-3.72, 4.566, -15.132], [-1.344, 1.956, -14.382], [-6.911, 1.851, -14.344], [-4.012, 1.154, -13.221], [-8.0, 4.622, -12.203], [-1.786, 3.059, -12.027], [-6.288, 2.926, -12.057], [-4.068, 4.149, -11.95], [-2.021, 1.424, -10.094], [-6.025, 1.426, -10.048], [-8.026, 5.692, -10.028], [-4.034, 5.592, -9.959], [-2.009, 2.816, -8.051], [-6.021, 2.831, -8.033], [-0.011, 4.247, -8.034], [-4.01, 4.233, -7.96], [-4.01, 0.0, -6.015], [-6.015, 1.418, -6.015], [0.0, 0.0, -6.015], [-2.005, 1.418, -6.015], [-2.005, 2.835, -4.01], [-4.01, 4.253, -4.01], [-6.015, 2.835, -4.01], [0.0, 4.253, -4.01], [0.0, 0.0, -2.005], [-2.005, 1.418, -2.005], [-4.01, 0.0, -2.005], [-6.015, 1.418, -2.005], [-6.015, 2.835, 0.0], [0.0, 4.253, 0.0], [-2.005, 2.835, 0.0], [-4.01, 4.253, 0.0], [-4.01, 0.0, 2.005], [-6.015, 1.418, 2.005], [0.0, 0.0, 2.005], [-2.005, 1.418, 2.005], [-2.005, 2.835, 4.01], [-4.01, 4.253, 4.01], [-6.015, 2.835, 4.01], [0.0, 4.253, 4.01], [0.0, 0.0, 6.015], [-2.005, 1.418, 6.015], [-4.01, 0.0, 6.015], [-6.015, 1.418, 6.015], [-0.001, 4.284, 8.028], [-4.022, 4.273, 8.064], [-6.026, 2.857, 8.007], [-2.003, 2.814, 8.011], [-7.685, 5.735, 10.047], [-4.257, 5.832, 10.019], [-1.973, 1.286, 10.102], [-6.012, 1.787, 10.172], [-1.926, 4.066, 11.243], [-7.03, 4.376, 12.125], [-4.6, 4.846, 12.374], [-2.202, 1.347, 12.789], [-0.071, 6.092, 13.671], [-5.521, 1.975, 13.507], [-0.571, 3.025, 13.642], [-2.695, 4.871, 15.054], [-2.927, 2.066, 15.107], [-7.014, 4.679, 15.315], [-0.046, 2.007, 16.57], [-4.99, 0.597, 16.488], [-4.988, 3.374, 16.539], [-2.858, 2.001, 17.789], [-6.815, 4.849, 17.966], [-0.818, 0.568, 19.236], [-3.599, 4.838, 18.952], [-0.826, 3.438, 19.269], [-5.791, 1.993, 19.218], [-6.903, 4.829, 20.601], [-2.87, 1.992, 20.462], [-4.853, 3.426, 21.776], [-7.908, 1.992, 21.863], [-4.858, 0.563, 21.788], [-2.112, 4.832, 22.174], [-2.832, 1.999, 23.158], [-6.722, 4.824, 23.245]]}}, {"contact_face": "(100)", "contact_strains_percent": [2.5, -3.3], "area_angstrom2": 91.0, "formula": "As53Ga50La26Pt42", "electron_barrier_eV": 0.6, "hole_barrier_eV": 0.63, "interface_energy_J_per_m2": 0.21, "k_mesh": [6, 2, 1], "largest_force_eV_per_angstrom": 0.04, "relaxation_settled": true, "thickest_mixed_layer_angstrom": 2.1, "contact_atoms": 68, "contact_atoms_over_3.6_angstrom_from_the_semiconductors": 41, "structure_from_the_learned_potential": {"lattice_angstrom": [[0.0, 5.671, 0.0], [-16.039, 0.0, 0.0], [1.256, -0.06, 42.257]], "species": ["Pt", "Pt", "Pt", "Pt", "Pt", "Pt", "La", "La", "Pt", "La", "Pt", "Pt", "Pt", "Pt", "As", "Pt", "Ga", "Ga", "La", "La", "La", "La", "As", "As", "As", "Ga", "As", "As", "As", "As", "Ga", "Ga", "Ga", "Ga", "Ga", "Ga", "Ga", "Ga", "As", "As", "As", "As", "Ga", "As", "Ga", "As", "Ga", "As", "Ga", "As", "Ga", "As", "Ga", "As", "Ga", "As", "Ga", "As", "Ga", "As", "Ga", "As", "Ga", "As", "Ga", "As", "Ga", "As", "Ga", "As", "Ga", "As", "Ga", "As", "Ga", "As", "Ga", "As", "Ga", "As", "Ga", "As", "Ga", "As", "Ga", "As", "Ga", "As", "Ga", "As", "Ga", "As", "Ga", "As", "Ga", "As", "Ga", "As", "As", "As", "As", "As", "Ga", "Ga", "Ga", "Ga", "Ga", "Ga", "Ga", "Ga", "As", "As", "As", "As", "Ga", "As", "As", "As", "La", "La", "La", "As", "La", "As", "Ga", "Ga", "Pt", "Pt", "Pt", "Pt", "Pt", "Pt", "La", "La", "La", "Pt", "Pt", "Pt", "Pt", "Pt", "Pt", "La", "La", "La", "Pt", "Pt", "Pt", "Pt", "Pt", "Pt", "La", "La", "La", "Pt", "Pt", "Pt", "Pt", "Pt", "Pt", "La", "La", "La", "Pt", "Pt", "Pt", "Pt", "Pt", "Pt", "La", "La", "La"], "cartesian_positions_angstrom": [[-6.468, 1.743, -17.266], [-1.131, 1.771, -17.137], [-9.138, 1.779, -17.234], [-11.8, 1.695, -17.197], [-14.442, 1.664, -17.118], [-3.789, 1.762, -16.964], [-7.902, 4.577, -15.948], [-2.644, 4.462, -15.375], [0.038, 5.789, -15.42], [-13.096, 4.866, -15.262], [-10.384, 3.158, -15.21], [-5.413, 0.408, -15.133], [-5.423, 3.066, -15.112], [-10.316, 0.512, -15.147], [-14.31, 2.136, -14.704], [-0.224, 3.517, -13.946], [-5.779, 4.595, -13.226], [-10.21, 4.645, -13.252], [-7.963, 1.66, -13.15], [-4.004, 1.81, -12.718], [-11.927, 1.858, -12.692], [-15.936, 0.62, -12.613], [-12.485, 4.662, -12.13], [-3.418, 4.662, -12.083], [-8.004, 4.432, -12.022], [-1.095, 3.548, -11.648], [-6.012, 1.543, -10.235], [-10.024, 1.486, -10.191], [-14.142, 1.375, -10.141], [-1.877, 1.546, -10.059], [-4.004, 5.78, -9.95], [-12.073, 5.699, -9.925], [-8.014, 5.742, -9.94], [-0.098, 5.37, -9.857], [-10.019, 2.801, -8.091], [-6.007, 2.822, -8.093], [-14.036, 2.736, -8.083], [-2.001, 2.838, -7.984], [-3.993, 4.27, -8.032], [-12.042, 4.198, -8.018], [-8.011, 4.242, -8.015], [-16.023, 4.151, -7.848], [-12.029, 0.0, -6.015], [-14.034, 1.418, -6.015], [-8.019, 0.0, -6.015], [-10.024, 1.418, -6.015], [-4.01, 0.0, -6.015], [-6.015, 1.418, -6.015], [0.0, 0.0, -6.015], [-2.005, 1.418, -6.015], [-10.024, 2.835, -4.01], [-12.029, 4.253, -4.01], [-6.015, 2.835, -4.01], [-8.019, 4.253, -4.01], [-2.005, 2.835, -4.01], [-4.01, 4.253, -4.01], [-14.034, 2.835, -4.01], [0.0, 4.253, -4.01], [-8.019, 0.0, -2.005], [-10.024, 1.418, -2.005], [-4.01, 0.0, -2.005], [-6.015, 1.418, -2.005], [0.0, 0.0, -2.005], [-2.005, 1.418, -2.005], [-12.029, 0.0, -2.005], [-14.034, 1.418, -2.005], [-6.015, 2.835, 0.0], [-8.019, 4.253, 0.0], [-2.005, 2.835, 0.0], [-4.01, 4.253, 0.0], [-14.034, 2.835, 0.0], [0.0, 4.253, 0.0], [-10.024, 2.835, 0.0], [-12.029, 4.253, 0.0], [-4.01, 0.0, 2.005], [-6.015, 1.418, 2.005], [0.0, 0.0, 2.005], [-2.005, 1.418, 2.005], [-12.029, 0.0, 2.005], [-14.034, 1.418, 2.005], [-8.019, 0.0, 2.005], [-10.024, 1.418, 2.005], [-2.005, 2.835, 4.01], [-4.01, 4.253, 4.01], [-14.034, 2.835, 4.01], [0.0, 4.253, 4.01], [-10.024, 2.835, 4.01], [-12.029, 4.253, 4.01], [-6.015, 2.835, 4.01], [-8.019, 4.253, 4.01], [0.0, 0.0, 6.015], [-2.005, 1.418, 6.015], [-12.029, 0.0, 6.015], [-14.034, 1.418, 6.015], [-8.019, 0.0, 6.015], [-10.024, 1.418, 6.015], [-4.01, 0.0, 6.015], [-6.015, 1.418, 6.015], [-12.034, 4.154, 7.86], [-8.035, 4.265, 8.002], [-0.002, 4.203, 8.008], [-3.996, 4.262, 8.029], [-10.031, 2.8, 8.042], [-14.038, 2.758, 8.061], [-5.989, 2.84, 8.094], [-2.015, 2.796, 8.095], [-12.062, 5.448, 9.832], [-7.908, 5.847, 9.847], [-0.013, 5.712, 9.902], [-3.991, 5.735, 9.976], [-13.981, 1.384, 10.102], [-10.189, 1.47, 10.184], [-2.001, 1.516, 10.216], [-5.951, 1.58, 10.257], [-11.432, 3.444, 11.414], [-7.792, 4.24, 11.659], [-15.61, 4.65, 12.088], [-3.904, 4.41, 12.098], [-12.286, 0.354, 12.782], [-16.08, 1.814, 12.727], [-8.037, 1.538, 12.942], [-9.734, 4.328, 13.092], [-3.987, 1.629, 13.225], [-13.164, 3.113, 13.313], [-1.729, 4.605, 13.333], [-6.056, 4.495, 13.384], [-6.444, 0.326, 15.279], [-6.43, 2.986, 15.288], [-1.425, 3.05, 15.248], [-1.47, 0.389, 15.282], [-11.964, 2.968, 15.429], [-11.968, 5.763, 15.593], [-14.756, 4.508, 15.548], [-9.238, 4.384, 16.012], [-3.934, 4.508, 16.02], [-15.954, 1.693, 17.192], [-7.929, 1.63, 17.229], [-10.596, 1.692, 17.334], [-5.251, 1.66, 17.387], [-13.308, 1.636, 17.387], [-2.587, 1.736, 17.37], [-6.598, 4.504, 18.254], [-1.184, 4.53, 18.185], [-12.085, 4.439, 18.229], [-3.876, 5.916, 19.263], [-14.713, 5.9, 19.245], [-9.261, 5.881, 19.209], [-3.906, 3.129, 19.285], [-14.704, 3.055, 19.264], [-9.233, 3.074, 19.221], [-6.595, 1.67, 20.194], [-1.26, 1.694, 20.198], [-11.958, 1.61, 20.189], [-2.589, 4.524, 21.266], [-13.309, 4.455, 21.187], [-7.95, 4.496, 21.2], [-5.267, 4.542, 21.188], [-15.968, 4.48, 21.274], [-10.624, 4.46, 21.171], [-3.901, 1.696, 22.25], [-14.667, 1.556, 22.282], [-9.259, 1.654, 22.218], [-1.274, 3.116, 23.261], [-11.978, 3.017, 23.114], [-6.571, 3.129, 23.122], [-1.277, 5.942, 23.238], [-11.986, 5.867, 23.127], [-6.604, 5.9, 23.145], [-3.825, 4.53, 24.243], [-14.582, 4.318, 24.367], [-9.432, 4.501, 24.192]]}, "structure_relaxed_in_r2scan": {"lattice_angstrom": [[0.0, 5.671, 0.0], [-16.039, 0.0, 0.0], [1.25, -0.11, 42.231]], "species": ["Pt", "Pt", "Pt", "Pt", "Pt", "Pt", "La", "La", "Pt", "La", "Pt", "Pt", "Pt", "Pt", "As", "Pt", "Ga", "Ga", "La", "La", "La", "La", "As", "As", "As", "Ga", "As", "As", "As", "As", "Ga", "Ga", "Ga", "Ga", "Ga", "Ga", "Ga", "Ga", "As", "As", "As", "As", "Ga", "As", "Ga", "As", "Ga", "As", "Ga", "As", "Ga", "As", "Ga", "As", "Ga", "As", "Ga", "As", "Ga", "As", "Ga", "As", "Ga", "As", "Ga", "As", "Ga", "As", "Ga", "As", "Ga", "As", "Ga", "As", "Ga", "As", "Ga", "As", "Ga", "As", "Ga", "As", "Ga", "As", "Ga", "As", "Ga", "As", "Ga", "As", "Ga", "As", "Ga", "As", "Ga", "As", "Ga", "As", "As", "As", "As", "As", "Ga", "Ga", "Ga", "Ga", "Ga", "Ga", "Ga", "Ga", "As", "As", "As", "As", "Ga", "As", "As", "As", "La", "La", "La", "As", "La", "As", "Ga", "Ga", "Pt", "Pt", "Pt", "Pt", "Pt", "Pt", "La", "La", "La", "Pt", "Pt", "Pt", "Pt", "Pt", "Pt", "La", "La", "La", "Pt", "Pt", "Pt", "Pt", "Pt", "Pt", "La", "La", "La", "Pt", "Pt", "Pt", "Pt", "Pt", "Pt", "La", "La", "La", "Pt", "Pt", "Pt", "Pt", "Pt", "Pt", "La", "La", "La"], "cartesian_positions_angstrom": [[-6.457, 1.792, -17.267], [-1.13, 1.794, -17.172], [-9.13, 1.79, -17.256], [-11.776, 1.739, -17.204], [-14.432, 1.738, -17.145], [-3.786, 1.79, -16.951], [-7.903, 4.61, -15.992], [-2.599, 4.351, -15.361], [0.079, 5.813, -15.483], [-13.041, 4.861, -15.294], [-10.362, 3.161, -15.22], [-5.414, 0.432, -15.141], [-5.447, 3.051, -15.09], [-10.313, 0.556, -15.149], [-14.24, 2.15, -14.716], [-0.178, 3.562, -13.948], [-5.84, 4.616, -13.27], [-10.197, 4.662, -13.291], [-7.989, 1.701, -13.186], [-4.061, 1.826, -12.652], [-11.953, 1.891, -12.636], [-15.867, 0.646, -12.658], [-12.476, 4.684, -12.159], [-3.432, 4.667, -12.115], [-8.02, 4.446, -12.019], [-1.111, 3.589, -11.671], [-6.026, 1.518, -10.203], [-10.026, 1.486, -10.172], [-14.148, 1.378, -10.128], [-1.915, 1.564, -10.084], [-4.0, 5.754, -9.929], [-12.077, 5.691, -9.918], [-8.03, 5.723, -9.93], [-0.143, 5.392, -9.869], [-10.027, 2.799, -8.087], [-6.017, 2.816, -8.087], [-14.05, 2.739, -8.085], [-2.005, 2.829, -7.994], [-4.005, 4.253, -8.016], [-12.048, 4.195, -8.01], [-8.022, 4.237, -8.002], [-16.034, 4.159, -7.861], [-12.029, 0.0, -6.015], [-14.034, 1.418, -6.015], [-8.019, 0.0, -6.015], [-10.024, 1.418, -6.015], [-4.01, 0.0, -6.015], [-6.015, 1.418, -6.015], [0.0, 0.0, -6.015], [-2.005, 1.418, -6.015], [-10.024, 2.835, -4.01], [-12.029, 4.253, -4.01], [-6.015, 2.835, -4.01], [-8.019, 4.253, -4.01], [-2.005, 2.835, -4.01], [-4.01, 4.253, -4.01], [-14.034, 2.835, -4.01], [0.0, 4.253, -4.01], [-8.019, 0.0, -2.005], [-10.024, 1.418, -2.005], [-4.01, 0.0, -2.005], [-6.015, 1.418, -2.005], [0.0, 0.0, -2.005], [-2.005, 1.418, -2.005], [-12.029, 0.0, -2.005], [-14.034, 1.418, -2.005], [-6.015, 2.835, 0.0], [-8.019, 4.253, 0.0], [-2.005, 2.835, 0.0], [-4.01, 4.253, 0.0], [-14.034, 2.835, 0.0], [0.0, 4.253, 0.0], [-10.024, 2.835, 0.0], [-12.029, 4.253, 0.0], [-4.01, 0.0, 2.005], [-6.015, 1.418, 2.005], [0.0, 0.0, 2.005], [-2.005, 1.418, 2.005], [-12.029, 0.0, 2.005], [-14.034, 1.418, 2.005], [-8.019, 0.0, 2.005], [-10.024, 1.418, 2.005], [-2.005, 2.835, 4.01], [-4.01, 4.253, 4.01], [-14.034, 2.835, 4.01], [0.0, 4.253, 4.01], [-10.024, 2.835, 4.01], [-12.029, 4.253, 4.01], [-6.015, 2.835, 4.01], [-8.019, 4.253, 4.01], [0.0, 0.0, 6.015], [-2.005, 1.418, 6.015], [-12.029, 0.0, 6.015], [-14.034, 1.418, 6.015], [-8.019, 0.0, 6.015], [-10.024, 1.418, 6.015], [-4.01, 0.0, 6.015], [-6.015, 1.418, 6.015], [-12.048, 4.165, 7.871], [-8.047, 4.251, 7.989], [-0.008, 4.196, 7.996], [-4.004, 4.259, 8.013], [-10.053, 2.794, 8.053], [-14.043, 2.753, 8.07], [-5.993, 2.832, 8.101], [-2.024, 2.799, 8.083], [-12.073, 5.472, 9.853], [-7.91, 5.836, 9.829], [-0.019, 5.705, 9.887], [-3.996, 5.711, 9.979], [-13.992, 1.396, 10.111], [-10.204, 1.495, 10.22], [-2.015, 1.512, 10.182], [-5.954, 1.57, 10.243], [-11.409, 3.512, 11.423], [-7.736, 4.249, 11.66], [-15.672, 4.695, 12.122], [-3.905, 4.408, 12.087], [-12.265, 0.412, 12.882], [-16.086, 1.859, 12.637], [-8.025, 1.533, 12.918], [-9.674, 4.337, 13.09], [-3.965, 1.651, 13.288], [-13.134, 3.171, 13.299], [-1.769, 4.612, 13.383], [-6.028, 4.504, 13.415], [-6.421, 0.357, 15.281], [-6.426, 2.996, 15.304], [-1.445, 3.018, 15.249], [-1.468, 0.398, 15.303], [-11.959, 2.9, 15.44], [-11.972, 5.72, 15.622], [-14.763, 4.375, 15.581], [-9.232, 4.352, 16.04], [-3.912, 4.55, 16.082], [-15.955, 1.689, 17.204], [-7.919, 1.62, 17.226], [-10.596, 1.682, 17.351], [-5.247, 1.678, 17.387], [-13.293, 1.632, 17.386], [-2.574, 1.757, 17.392], [-6.59, 4.502, 18.223], [-1.169, 4.542, 18.183], [-12.063, 4.438, 18.251], [-3.874, 5.926, 19.267], [-14.693, 5.916, 19.246], [-9.239, 5.866, 19.196], [-3.904, 3.124, 19.286], [-14.683, 3.066, 19.248], [-9.232, 3.047, 19.224], [-6.59, 1.667, 20.163], [-1.247, 1.702, 20.199], [-11.942, 1.617, 20.194], [-2.581, 4.521, 21.238], [-13.292, 4.466, 21.174], [-7.932, 4.466, 21.18], [-5.255, 4.531, 21.181], [-15.958, 4.489, 21.262], [-10.603, 4.471, 21.157], [-3.898, 1.695, 22.239], [-14.662, 1.565, 22.243], [-9.249, 1.617, 22.21], [-1.295, 3.128, 23.24], [-11.951, 3.02, 23.082], [-6.572, 3.12, 23.114], [-1.299, 5.96, 23.202], [-11.975, 5.869, 23.115], [-6.592, 5.901, 23.102], [-3.803, 4.52, 24.259], [-14.575, 4.305, 24.31], [-9.413, 4.482, 24.152]]}}, {"contact_face": "(100)", "contact_strains_percent": [2.5, -3.3], "area_angstrom2": 90.9, "formula": "As52Ga51La20Pt36", "electron_barrier_eV": 0.56, "hole_barrier_eV": 0.66, "interface_energy_J_per_m2": 0.45, "k_mesh": [4, 2, 1], "largest_force_eV_per_angstrom": 0.052, "relaxation_settled": true, "thickest_mixed_layer_angstrom": 1.5, "contact_atoms": 56, "contact_atoms_over_3.6_angstrom_from_the_semiconductors": 32, "structure_from_the_learned_potential": {"lattice_angstrom": [[-8.019, 0.0, 0.0], [-4.01, -11.341, 0.0], [0.636, 4.528, 38.722]], "species": ["Pt", "Pt", "Pt", "Pt", "Pt", "Pt", "La", "La", "La", "Pt", "Pt", "Pt", "Pt", "Pt", "Pt", "La", "La", "Ga", "Ga", "Ga", "As", "Ga", "As", "As", "As", "As", "As", "As", "As", "Ga", "Ga", "Ga", "Ga", "Ga", "Ga", "Ga", "Ga", "As", "As", "As", "As", "Ga", "As", "Ga", "As", "Ga", "As", "Ga", "As", "Ga", "As", "Ga", "As", "Ga", "As", "Ga", "As", "Ga", "As", "Ga", "As", "Ga", "As", "Ga", "As", "Ga", "As", "Ga", "As", "Ga", "As", "Ga", "As", "Ga", "As", "Ga", "As", "Ga", "As", "Ga", "As", "Ga", "As", "Ga", "As", "Ga", "As", "Ga", "As", "Ga", "As", "Ga", "As", "Ga", "As", "Ga", "As", "As", "As", "As", "Ga", "As", "Ga", "Ga", "Ga", "Ga", "Ga", "Ga", "As", "As", "As", "Ga", "As", "As", "La", "As", "As", "Ga", "Ga", "Ga", "La", "La", "As", "Pt", "Pt", "Pt", "Pt", "Pt", "Pt", "La", "La", "La", "Pt", "Pt", "Pt", "Pt", "Pt", "Pt", "La", "La", "La", "Pt", "Pt", "Pt", "Pt", "Pt", "Pt", "La", "La", "La", "Pt", "Pt", "Pt", "Pt", "Pt", "Pt", "La", "La", "La"], "cartesian_positions_angstrom": [[-1.161, -2.637, -16.463], [-3.228, -0.706, -16.438], [-3.173, -8.239, -16.415], [-9.314, -10.206, -16.438], [-5.318, -6.45, -16.367], [-7.404, -4.735, -16.388], [-8.311, -7.432, -15.346], [-3.818, -3.178, -14.774], [-0.749, -0.34, -14.663], [-6.917, -2.836, -14.536], [-5.108, -8.501, -14.452], [-7.387, -10.099, -14.41], [-3.385, -6.38, -14.422], [-5.31, -0.598, -14.403], [-9.17, -4.283, -14.263], [-6.198, -5.476, -13.148], [-10.231, -9.501, -12.907], [-9.821, -5.903, -12.618], [-6.256, -9.142, -12.368], [-1.638, -2.849, -12.223], [-3.77, -1.166, -12.272], [-5.992, -2.276, -12.301], [-3.963, -7.194, -11.993], [-7.986, -1.008, -11.85], [-8.076, -7.417, -11.872], [-6.021, -4.154, -10.246], [-1.967, -4.195, -10.109], [-6.038, -9.919, -9.999], [-10.019, -9.915, -9.972], [-4.013, -5.606, -10.07], [-4.025, -0.015, -10.008], [-8.003, -5.687, -10.013], [-8.015, 0.094, -9.736], [-6.013, -2.878, -8.064], [-10.004, -8.494, -8.017], [-6.014, -8.455, -8.026], [-2.013, -2.862, -8.015], [-3.995, -7.049, -8.055], [-4.01, -1.463, -8.04], [-8.013, -7.062, -7.998], [-8.027, -1.487, -7.934], [-8.019, -5.671, -6.015], [-10.024, -9.924, -6.015], [-4.01, -5.671, -6.015], [-6.015, -9.924, -6.015], [-4.01, 0.0, -6.015], [-6.015, -4.253, -6.015], [0.0, 0.0, -6.015], [-2.005, -4.253, -6.015], [-6.015, -2.835, -4.01], [-8.019, -7.088, -4.01], [-2.005, -2.835, -4.01], [-4.01, -7.088, -4.01], [-6.015, -8.506, -4.01], [-4.01, -1.418, -4.01], [-10.024, -8.506, -4.01], [-8.019, -1.418, -4.01], [-4.01, 0.0, -2.005], [-6.015, -4.253, -2.005], [0.0, 0.0, -2.005], [-2.005, -4.253, -2.005], [-4.01, -5.671, -2.005], [-6.015, -9.924, -2.005], [-8.019, -5.671, -2.005], [-10.024, -9.924, -2.005], [-6.015, -8.506, 0.0], [-4.01, -1.418, 0.0], [-10.024, -8.506, 0.0], [-8.019, -1.418, 0.0], [-2.005, -2.835, 0.0], [-4.01, -7.088, 0.0], [-6.015, -2.835, 0.0], [-8.019, -7.088, 0.0], [-4.01, -5.671, 2.005], [-6.015, -9.924, 2.005], [-8.019, -5.671, 2.005], [-10.024, -9.924, 2.005], [0.0, 0.0, 2.005], [-2.005, -4.253, 2.005], [-4.01, 0.0, 2.005], [-6.015, -4.253, 2.005], [-2.005, -2.835, 4.01], [-4.01, -7.088, 4.01], [-6.015, -2.835, 4.01], [-8.019, -7.088, 4.01], [-10.024, -8.506, 4.01], [-8.019, -1.418, 4.01], [-6.015, -8.506, 4.01], [-4.01, -1.418, 4.01], [0.0, 0.0, 6.015], [-2.005, -4.253, 6.015], [-4.01, 0.0, 6.015], [-6.015, -4.253, 6.015], [-8.019, -5.671, 6.015], [-10.024, -9.924, 6.015], [-4.01, -5.671, 6.015], [-6.015, -9.924, 6.015], [-4.068, -7.162, 7.958], [-8.013, -1.422, 7.96], [-7.991, -7.122, 8.019], [-5.973, -2.785, 7.961], [-4.009, -1.335, 8.139], [-2.012, -2.793, 8.006], [-10.045, -8.488, 8.0], [-6.057, -8.61, 8.092], [-3.999, -5.652, 9.832], [-8.032, 0.019, 9.914], [-7.788, -5.611, 9.927], [-1.903, -4.371, 9.99], [-5.867, -4.055, 10.018], [-10.195, -9.732, 10.074], [-4.325, 0.09, 10.237], [-6.108, -9.991, 10.248], [-7.686, -1.762, 11.679], [-2.664, -2.097, 11.865], [-3.956, -6.813, 12.011], [-7.836, -6.84, 12.104], [-5.483, -0.878, 12.424], [-5.66, -8.651, 12.378], [-2.045, -5.22, 12.502], [-5.846, -4.648, 12.964], [-9.892, -8.765, 12.952], [-0.828, -0.281, 13.329], [-8.534, -5.706, 14.367], [-4.676, -2.093, 14.386], [-2.688, -3.827, 14.419], [-4.472, -9.404, 14.49], [-6.383, 0.119, 14.568], [-6.76, -7.794, 14.453], [-7.295, -10.787, 14.996], [-7.941, -2.612, 15.047], [-3.677, -6.574, 15.319], [-6.578, -5.68, 16.311], [-4.634, -3.82, 16.432], [-10.622, -9.338, 16.505], [-8.656, -7.504, 16.472], [-2.607, -1.967, 16.5], [-0.497, 0.018, 16.552], [-9.554, -4.734, 17.355], [-5.586, -0.959, 17.337], [-5.726, -8.539, 17.322], [-4.643, -5.717, 18.364], [-8.622, -1.908, 18.419], [-8.63, -9.438, 18.414], [-10.6, -7.509, 18.446], [-6.651, -3.823, 18.321], [-2.642, -0.002, 18.38], [-3.63, -2.866, 19.38], [-11.617, -10.404, 19.381], [-7.593, -6.593, 19.404], [-4.602, -7.587, 20.324], [-8.597, -3.799, 20.346], [-4.674, -0.015, 20.372], [-2.645, -5.619, 20.362], [-6.583, -1.989, 20.325], [-6.651, -9.478, 20.402], [-5.45, -4.819, 21.503], [-1.742, -0.873, 21.439], [-9.621, -8.486, 21.496]]}, "structure_relaxed_in_r2scan": {"lattice_angstrom": [[-8.019, 0.0, 0.0], [-4.01, -11.341, 0.0], [0.659, 4.535, 38.711]], "species": ["Pt", "Pt", "Pt", "Pt", "Pt", "Pt", "La", "La", "La", "Pt", "Pt", "Pt", "Pt", "Pt", "Pt", "La", "La", "Ga", "Ga", "Ga", "As", "Ga", "As", "As", "As", "As", "As", "As", "As", "Ga", "Ga", "Ga", "Ga", "Ga", "Ga", "Ga", "Ga", "As", "As", "As", "As", "Ga", "As", "Ga", "As", "Ga", "As", "Ga", "As", "Ga", "As", "Ga", "As", "Ga", "As", "Ga", "As", "Ga", "As", "Ga", "As", "Ga", "As", "Ga", "As", "Ga", "As", "Ga", "As", "Ga", "As", "Ga", "As", "Ga", "As", "Ga", "As", "Ga", "As", "Ga", "As", "Ga", "As", "Ga", "As", "Ga", "As", "Ga", "As", "Ga", "As", "Ga", "As", "Ga", "As", "Ga", "As", "As", "As", "As", "Ga", "As", "Ga", "Ga", "Ga", "Ga", "Ga", "Ga", "As", "As", "As", "Ga", "As", "As", "La", "As", "As", "Ga", "Ga", "Ga", "La", "La", "As", "Pt", "Pt", "Pt", "Pt", "Pt", "Pt", "La", "La", "La", "Pt", "Pt", "Pt", "Pt", "Pt", "Pt", "La", "La", "La", "Pt", "Pt", "Pt", "Pt", "Pt", "Pt", "La", "La", "La", "Pt", "Pt", "Pt", "Pt", "Pt", "Pt", "La", "La", "La"], "cartesian_positions_angstrom": [[-1.117, -2.566, -16.384], [-3.179, -0.646, -16.437], [-3.185, -8.249, -16.448], [-9.364, -10.263, -16.456], [-5.395, -6.466, -16.368], [-7.421, -4.714, -16.432], [-8.374, -7.498, -15.38], [-3.766, -3.15, -14.783], [-0.448, -0.092, -14.896], [-6.913, -2.818, -14.524], [-5.083, -8.504, -14.466], [-7.369, -10.065, -14.441], [-3.402, -6.36, -14.516], [-5.223, -0.584, -14.381], [-9.102, -4.33, -14.279], [-6.226, -5.549, -13.265], [-10.186, -9.468, -12.82], [-9.819, -5.99, -12.72], [-6.284, -9.151, -12.396], [-1.69, -2.902, -12.242], [-3.846, -1.283, -12.196], [-6.031, -2.354, -12.235], [-3.954, -7.161, -11.986], [-8.063, -1.051, -11.988], [-8.083, -7.423, -11.8], [-6.051, -4.156, -10.232], [-1.982, -4.172, -10.075], [-6.031, -9.925, -10.034], [-10.023, -9.956, -9.944], [-4.019, -5.586, -10.064], [-4.009, -0.037, -10.001], [-8.027, -5.662, -9.99], [-8.029, 0.04, -9.835], [-6.02, -2.865, -8.062], [-10.027, -8.496, -8.017], [-6.02, -8.471, -8.042], [-2.014, -2.851, -8.005], [-4.012, -7.049, -8.053], [-4.012, -1.459, -8.015], [-8.024, -7.072, -7.995], [-8.032, -1.471, -7.957], [-8.019, -5.671, -6.015], [-10.024, -9.924, -6.015], [-4.01, -5.671, -6.015], [-6.015, -9.924, -6.015], [-4.01, 0.0, -6.015], [-6.015, -4.253, -6.015], [0.0, 0.0, -6.015], [-2.005, -4.253, -6.015], [-6.015, -2.835, -4.01], [-8.019, -7.088, -4.01], [-2.005, -2.835, -4.01], [-4.01, -7.088, -4.01], [-6.015, -8.506, -4.01], [-4.01, -1.418, -4.01], [-10.024, -8.506, -4.01], [-8.019, -1.418, -4.01], [-4.01, 0.0, -2.005], [-6.015, -4.253, -2.005], [0.0, 0.0, -2.005], [-2.005, -4.253, -2.005], [-4.01, -5.671, -2.005], [-6.015, -9.924, -2.005], [-8.019, -5.671, -2.005], [-10.024, -9.924, -2.005], [-6.015, -8.506, 0.0], [-4.01, -1.418, 0.0], [-10.024, -8.506, 0.0], [-8.019, -1.418, 0.0], [-2.005, -2.835, 0.0], [-4.01, -7.088, 0.0], [-6.015, -2.835, 0.0], [-8.019, -7.088, 0.0], [-4.01, -5.671, 2.005], [-6.015, -9.924, 2.005], [-8.019, -5.671, 2.005], [-10.024, -9.924, 2.005], [0.0, 0.0, 2.005], [-2.005, -4.253, 2.005], [-4.01, 0.0, 2.005], [-6.015, -4.253, 2.005], [-2.005, -2.835, 4.01], [-4.01, -7.088, 4.01], [-6.015, -2.835, 4.01], [-8.019, -7.088, 4.01], [-10.024, -8.506, 4.01], [-8.019, -1.418, 4.01], [-6.015, -8.506, 4.01], [-4.01, -1.418, 4.01], [0.0, 0.0, 6.015], [-2.005, -4.253, 6.015], [-4.01, 0.0, 6.015], [-6.015, -4.253, 6.015], [-8.019, -5.671, 6.015], [-10.024, -9.924, 6.015], [-4.01, -5.671, 6.015], [-6.015, -9.924, 6.015], [-4.063, -7.157, 7.963], [-8.021, -1.418, 7.968], [-7.994, -7.136, 8.004], [-5.974, -2.773, 7.961], [-4.008, -1.327, 8.115], [-2.022, -2.799, 8.012], [-10.048, -8.498, 8.016], [-6.046, -8.618, 8.103], [-3.989, -5.652, 9.85], [-8.008, -0.003, 9.958], [-7.812, -5.594, 9.883], [-1.913, -4.343, 9.978], [-5.884, -4.071, 10.001], [-10.188, -9.725, 10.098], [-4.34, 0.064, 10.242], [-6.105, -10.006, 10.25], [-7.628, -1.829, 11.706], [-2.604, -2.07, 11.866], [-4.018, -6.827, 12.048], [-7.928, -6.745, 12.085], [-5.456, -0.864, 12.464], [-5.663, -8.763, 12.414], [-2.02, -5.27, 12.574], [-5.864, -4.613, 12.975], [-9.873, -8.742, 12.979], [-0.788, -0.274, 13.358], [-8.563, -5.626, 14.548], [-4.635, -2.052, 14.413], [-2.699, -3.802, 14.404], [-4.503, -9.35, 14.59], [-6.468, 0.124, 14.581], [-6.853, -7.806, 14.374], [-7.354, -10.776, 15.021], [-7.89, -2.629, 15.13], [-3.675, -6.56, 15.324], [-6.477, -5.708, 16.279], [-4.608, -3.779, 16.462], [-10.596, -9.372, 16.56], [-8.64, -7.523, 16.513], [-2.571, -1.967, 16.49], [-0.514, -0.001, 16.551], [-9.544, -4.752, 17.356], [-5.582, -0.934, 17.37], [-5.714, -8.519, 17.288], [-4.63, -5.709, 18.385], [-8.633, -1.902, 18.447], [-8.609, -9.426, 18.445], [-10.584, -7.532, 18.485], [-6.663, -3.824, 18.274], [-2.648, 0.023, 18.378], [-3.583, -2.86, 19.355], [-11.669, -10.398, 19.373], [-7.563, -6.612, 19.393], [-4.587, -7.599, 20.311], [-8.564, -3.835, 20.334], [-4.676, -0.03, 20.362], [-2.663, -5.632, 20.373], [-6.589, -1.985, 20.284], [-6.63, -9.506, 20.452], [-5.486, -4.744, 21.436], [-1.715, -0.864, 21.444], [-9.539, -8.558, 21.457]]}}], "notes_on_the_results": {"notes": ["at electron barriers under 0.23 eV the Fermi level is inside r²SCAN's own conduction band, whose electrons may hold the barrier up", "in 2 of its 3 cells the two crystals have mixed, so the interface isn't abrupt: the barrier there is that of the mixed layer found, and not of the contact's own crystal and face, and the interface energy includes the heat of that reaction, as far as this thin cell and short search let it go", "the search could add or remove atoms at the chemical potentials given, as if from a reservoir, and the interface energy includes what that gained; had the two crystals been their only source, with pure elements left over, the same cells would give 0.89 J/m², or less if those elements reacted in turn", "the calculated gap is 0.2 to 0.4 eV narrower than the measured one"]}, "run_times": ["structure search with the learned potential PET-MAD, 3 runs (88 to 171 atoms): 408 to 886 s each on 16 vCPUs (AMD EPYC, Intel Xeon).", "r²SCAN relaxation in our DFT code, 2 runs (88 to 159 atoms): 114 to 312 s each on 16 vCPUs (AMD EPYC, Intel Xeon).", "r²SCAN single point in our DFT code (88 atoms): 415 s on 16 vCPUs (AMD EPYC).", "r²SCAN relaxation in our DFT code (171 atoms): 208 s on 60 vCPUs (AMD EPYC).", "r²SCAN single point in our DFT code, 2 runs (159 to 171 atoms): 82 to 155 s each on 60 vCPUs (AMD EPYC)."]}